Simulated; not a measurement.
{"formula": "Li(NH3)BH4", "space_group": "Pnma", "property": "point defect", "of": {"defect": "N vacancy"}, "method": {"name": "HSE06 supercell at one k-point, with the atoms held where r²SCAN+rVV10 left them after a search in PBEsol, and corrected for its size", "program": "VASP 6.6.1, with our DFT code for the band gap and the permittivities, and pydefect 0.10.1 for the correction", "known_error": "Seven anion vacancies' levels were 0.5 eV from measured ones on average."}, "notes": ["Charges from +3 to −1 were calculated, in a supercell of 160 atoms whose images lie 10.5 Å apart. There, at one mean-value k-point, away from Γ, VASP relaxed 14 defect structures with PBEsol, and then, with r²SCAN+rVV10, the best at each charge that the defect held. A relaxation stops, often at its first step in the second functional, once it is predicted to gain under 4 meV more in the first or 8 meV in the second, and that gain is counted. One that runs out of steps may have up to 50 meV left. The size correction (after Kumagai and Oba) uses a static permittivity of 3.2 to 8.5 by axis.", "Only the nearest neighbours are listed, so longer bonds may be left out.", "The remaining notes are on the crystal's structure and ground state.", "The gap in r²SCAN+rVV10 is typically 20 to 30% too narrow, by our tests."], "caution": "Some of these results are doubtful; see the notes after them.", "structure": {"cell": {"a": 5.673, "b": 4.392, "c": 14.001}, "sites": [["Li", "4c", 0.1235, 0.25, 0.0737], ["B", "4c", 0.0785, 0.25, 0.8998], ["N", "4c", 0.4235, 0.25, 0.15], ["H", "4c", 0.2629, 0.25, 0.9454], ["H", "4c", 0.3876, 0.25, 0.2212], ["H", "4c", 0.408, 0.25, 0.5459], ["H", "8d", 0.0291, 0.0666, 0.3616], ["H", "8d", 0.0714, 0.0261, 0.8487]], "relaxed_in": "r²SCAN+rVV10", "starting_structure": "a calculated one from the Materials Project"}, "values": {"host_band_gap_eV": 7.38, "stable_charges": [1, -1], "transition_levels": [{"charges": "+1/-1", "above_valence_band_eV": 4.44, "below_conduction_band_eV": 2.94}]}, "ground_state": {"method": "r²SCAN+rVV10", "program": "our DFT code", "energy_above_hull_meV_per_atom": 0, "magnetic_order": "none"}, "notes_on_the_results": {"notes": ["VASP then ran HSE06 on three of the defect's structures and on the perfect cell, with the atoms held. Those are the states that were stable in r²SCAN or might become so, and the hybrid hasn't tested any other charge. The valence-band top is the perfect cell's highest level, moved by r²SCAN's step from its k-point to the true top, and the gap of 7.4 eV is HSE06's by our DFT code.", "As the Fermi level rises through the gap, the defect's charge goes from +1 to −1. (+1/−1) lies 4.44 eV above the valence-band top and 2.94 eV below the conduction-band bottom. It takes more than one electron at once (negative U), and there the charge 0 lies 0.53 eV higher.", "Counting from the valence-band top, the study from r²SCAN+rVV10's energies, in the same gap, has (+1/−1) at 4.39 eV.", "At a charge of +1, one H atom nearby moves 1.8 Å away from the site, and then has 1 H at 0.88 Å, while one other H atom moves 1.0 Å, and 4 atoms have between them formed 2 H–H bonds of 0.76 to 0.88 Å. At a charge of −1, one H atom nearby moves 2.0 Å, and then has 1 H at 0.77 Å, while 2 other H atoms move 1.1 to 1.4 Å.", "HSE06 often makes so wide a gap too narrow, by a few tenths of an eV or, in the widest, by over 2 eV, so levels may lie further from one edge or both than is given, and one just inside the true gap may be missed."]}, "run_times": {"this_property": ["Our DFT code, r²SCAN single point (40 atoms, 24 k-points): 7 s on 4 vCPUs (Intel Xeon 6975P-C).", "Our DFT code, r²SCAN single point (40 atoms, 112 k-points): 5 s on 16 vCPUs (AMD EPYC).", "Our DFT code, r²SCAN single point with band energies, 3 runs (40 atoms): from 12 s (64 k-points, bands at 4 k-points) to 17 s (24 k-points, bands at 78 k-points) on 4 vCPUs, summing to 42 s.", "Our DFT code, HSE06 single point (40 atoms, 18 k-points): 31 s on 16 vCPUs (AMD EPYC).", "Our DFT code, r²SCAN DFPT Γ-point phonons, permittivity and Born charges with their ground state (40 atoms, 24 k-points, further k-points of its own for the field's response): 2.1 min on 4 vCPUs (Intel Xeon Platinum 8488C).", "pydefect, finite-size charge corrections, 15 runs: 2 to 3 s each on 4 vCPUs (AMD EPYC), summing to 35 s.", "Its runs, timed or not, include those on the perfect crystal, and the semilocal search for the defect's structures."]}}